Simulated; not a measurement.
{"formula": "Lu2SiO5", "space_group": "P2_1/c", "property": "point defect", "of": {"defect": "interstitial O"}, "method": {"name": "r²SCAN supercell at one k-point, searched from several starting structures in PBEsol, corrected for its size, and set against HSE06's band edges", "program": "VASP 6.6.1, with our DFT code for the band edges and the permittivity, and pydefect 0.10.1 for the correction"}, "notes": ["Charges from 0 to −2 were calculated, in a supercell of 128 atoms whose images lie 12.1 Å apart. There, at one mean-value k-point, away from Γ, VASP relaxed nine defect structures with PBEsol, and then, with r²SCAN, the best at each charge that the defect held. A relaxation stops, often at its first step in the second functional, once it is predicted to gain under 4 meV more in the first or 8 meV in the second, and that gain is counted. One that runs out of steps may have up to 50 meV left. The size correction (after Kumagai and Oba) uses a static permittivity of 10.6 to 12.7 by axis.", "The remaining notes are on the crystal's structure and ground state.", "A real form can lie above another if it is made at high pressure or temperature. DFT can also misrank two forms, as r²SCAN puts rutile above anatase, and hcp Co above bcc.", "The gap in r²SCAN is typically 20 to 30% too narrow, by our tests."], "caution": "The crystal's structure or ground state is in some doubt; see the notes after the results.", "values": {"host_band_gap_eV": 6.35, "stable_charges": [0, -2], "further_charges_may_be_stable": true, "transition_levels": [{"charges": "0/-2", "above_valence_band_eV": 2.47, "below_conduction_band_eV": 3.88}], "formation_energy_with_fermi_level_at_valence_band_top_eV": {"0": 2.66, "-1": 5.29, "-2": 7.6}, "formation_energy_with_fermi_level_in_mid_gap_eV": 1.25, "growth_for_these_energies": {"favours_the_defect": "most", "chemical_potentials_from_elements_at_0_K_eV": {"O": -1.1}, "in_equilibrium_with": ["the phases into which the crystal would decompose, in its place", "O₂ gas at 1000 K and 1 bar"]}, "opposite_growth": {"chemical_potentials_from_elements_at_0_K_eV": {"O": -4.79}, "in_equilibrium_with": ["the phases into which the crystal would decompose, in its place", "elemental Si", "solid Lu₂O₃ from the Materials Project", "solid Lu₆Si₄O₁₇ (structure by analogy)"], "adds_to_formation_energy_eV": 3.69}, "capture_of_a_carrier": {"charge_before": 0, "captures": "electron", "zero_phonon_line_eV": 3.72, "relaxation_energy_eV": 3.96, "mean_phonon_energy_meV": null, "huang_rhys_factor": null, "classical_barrier_to_nonradiative_capture_eV": null, "emission_peak_if_radiative_eV": null, "emission_width_at_300_K_eV": null}}, "structure": {"cell": {"a": 9.044, "b": 6.636, "c": 6.609, "beta": 101.55}, "sites": [["Lu", "4e", 0.0328, 0.1187, 0.2296], ["Lu", "4e", 0.3557, 0.141, 0.0082], ["Si", "4e", 0.2978, 0.5966, 0.0002], ["O", "4e", 0.1081, 0.1216, 0.925], ["O", "4e", 0.1152, 0.6455, 0.9769], ["O", "4e", 0.2884, 0.0599, 0.3023], ["O", "4e", 0.3565, 0.0632, 0.6842], ["O", "4e", 0.3993, 0.704, 0.5031]], "relaxed_in": "r²SCAN", "starting_structure": "a measured one from the Crystallography Open Database"}, "ground_state": {"method": "r²SCAN", "program": "our DFT code", "energy_above_hull_meV_per_atom": 19, "magnetic_order": "none"}, "notes_on_the_results": {"notes": ["Aligned by the mean electrostatic potential, HSE06's valence-band top lies 0.83 eV below r²SCAN's, and its conduction-band bottom 0.29 eV above r²SCAN's, whose gap is 5.22 eV with the supercell's settings. Unless it is said below, a deep level stays put while those edges move, so its depth changes by that edge's shift.", "The level (0/−2) takes more than one electron at once (negative U), and there the charge −1 lies 0.15 eV higher.", "At a charge of −2, it has 2 Si at 1.78 to 1.82 Å and 1 Lu at 2.21 Å. At a charge of 0, it has 1 O at 1.52 Å.", "These energies put the crystal 8 meV per atom above its competing phases of other formulas, which is within the functional's error, so it is taken as level with them, which narrows the chemical potentials' range or fixes them. From its element at 0 K, whatever else that would form, it costs 1.10 eV less.", "At a charge of 0 the defect can capture an electron from the conduction-band bottom, which frees 3.72 eV. The atoms then rearrange, by 30.1 amu^½ Å in mass-weighted distance, and give 3.96 eV to phonons, which is more than that, so it gives off no light. Of that relaxation, 0.30 eV is the correction for the cell's size, mostly for the ions' polarisation beyond it. The motion and its forces are only those within the cell. An atom moves by 1.5 Å or more, so that distance is too long if a like site lies nearer. By the forces that set off that motion, the phonons' mean energy is 60 meV, and so the Huang–Rhys factor is 66. The two states' parabolas cross 0.00 eV up, which is the classical barrier to capture without light. Any error in HSE06's gap passes into these energies. This capture is at the level (0/−1), 2.62 eV above the valence-band top and 3.72 eV below the conduction-band bottom. That isn't among the levels above, since the state at a charge of −1 misses being stable by 0.15 eV where it comes nearest. In that state, with one unpaired electron and 82% of the atoms' spin on two O, it has 2 Si at 1.85 to 1.92 Å, 2 O at 2.19 to 2.24 Å and 1 Lu at 2.34 Å. One pair of parabolas doesn't describe so long a move, so the phonons' energy, the Huang–Rhys factor and the barrier can't be trusted. In our tests in GaN, this method's emission peaks were 0.15 to 0.9 eV too low.", "No run was made at a positive charge, since the search stops where PBEsol shows no level of the defect's own for more holes, so such a state isn't ruled out.", "O₂ is taken as no richer than at 1000 K and 1 bar, and all else is at 0 K. With the Fermi level less than 2.55 eV below the conduction-band bottom its energy is below zero, so it would form until it had pushed the Fermi level back.", "Each charge's spin was chosen at a k-point that splits degenerate levels, and in PBEsol unless another came close there, so a higher one may be the true one. Only its likeliest places were calculated, so a lower one may have been missed. Only the nearest neighbours are listed, so longer bonds may be left out. HSE06 often makes so wide a gap too narrow, by a few tenths of an eV or, in the widest, by over 2 eV, so levels may lie further from one edge or both than is given, and one just inside the true gap may be missed. The edges' error also passes into the formation energies of charged states, and of those with a shallow or localised carrier.", "The remaining notes are on the crystal's structure and ground state.", "The crystal lies 19 meV per atom above another structure of this formula, a measured one (COD 2300211) in space group C2/c."], "on_the_method": {"known_error": "This sort of defect wasn't checked systematically, but donors' levels deeper than 0.1 eV were 0.4 eV from measured ones on average, and anion vacancies' 0.6 eV; formation energies were 0.5 eV off for Schottky and Frenkel pairs, nearly all in halides, and a like calculation of neutral oxygen vacancies was 0.8 eV off."}}, "run_times": {"this_property": ["Our DFT code, r²SCAN single point (32 atoms, 24 k-points): 24 s on 4 vCPUs (AMD EPYC).", "Our DFT code, HSE06 single point with band energies (32 atoms, 18 k-points, bands at 2 k-points): 2.9 min on 16 vCPUs (AMD EPYC).", "Our DFT code, r²SCAN single point with band energies (32 atoms, 54 k-points, bands at 4 k-points): 13 s on 16 vCPUs (AMD EPYC).", "Our DFT code, r²SCAN DFPT Γ-point phonons, permittivity and Born charges with their ground state (32 atoms, 24 k-points, further k-points of its own for the field's response): 2.2 min on 16 vCPUs (AMD EPYC).", "pydefect, finite-size charge corrections, 8 runs: 2 to 3 s each on 4 vCPUs, summing to 17 s.", "Its runs, timed or not, include those on the perfect crystal, and any on an element, but not those behind its hull of competing phases."]}}